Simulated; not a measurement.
{"formula": "FePd7", "space_group": "Fm-3m", "property": "surface energy and work function", "of": {"face": "(1 0 0)", "terminations": ["4 Pd, with FePd3 at 1.94 Å beneath it as cut", "FePd3, with 4 Pd at 1.94 Å beneath it as cut"]}, "method": {"name": "r²SCAN on a slab", "program": "dft", "known_error": "In our r²SCAN tests on four faces of Fe and Ni, work functions were 0.25 to 1.0 eV too low, and Fe's mean surface energy matched measurement; other magnets' are untested."}, "notes": ["The slab was started in the crystal's magnetic order, and no other was tried at the face.", "The surface stress is rough: in our test on one face of a metal, it went from 0.8 to 1.9 N/m with the mesh and the thickness.", "The moments are sizes, for each element's outermost atoms, however deep those lie. Each is within a sphere whose radius is about 0.4 of its atom's shortest bond, so a change in that bond at the face changes the value by that alone.", "The cut breaks 39.7 Pd–Pd (2.75 Å) and 13.2 Fe–Pd (2.75 Å) bonds per nm², for the two new faces together.", "The slab's two sides differ, so its energy and stress are their means, and any pair of numbers is in the order of the terminations.", "The slab is bare and stoichiometric. A learned potential (PET-OMat) chose its cut and starting positions, from which r²SCAN relaxed it, with its middle held. A reconstruction may have been missed, and no other thickness was tried.", "The remaining notes are on the crystal's structure and ground state.", "r²SCAN puts the magnetic metals Cr, Fe and Co too low in energy beside many of their compounds, so one that has been made can seem unstable, most of all where that element is among its competing phases.", "r²SCAN can give a metal moments that are too large, or that the real one lacks, and can choose the wrong order."], "caution": "The crystal's structure or ground state is in some doubt; see the notes after the results.", "values": {"mean_surface_energy_J_per_m2": 1.77, "work_function_eV": [4.9, 4.92], "mean_tensile_surface_stress_averaged_over_directions_N_per_m": 1.8, "outer_atoms_move_out_from_slab_middle_A": [{"Pd": -0.06}, {"Fe": -0.25, "Pd": 0.02}], "moment_within_spheres_of_topmost_atoms_μB": [{"Pd": 0.3, "Fe": 3.63}, {"Pd": 0.27, "Fe": 3.59}], "their_moment_within_spheres_in_the_crystal_μB": [{"Pd": 0.38, "Fe": 3.62}, {"Pd": 0.36, "Fe": 3.62}]}, "structure": {"cell": {"a": 7.773}, "sites": [["Fe", "4a", 0, 0, 0], ["Pd", "4b", 0.5, 0.5, 0.5], ["Pd", "24d", 0, 0.25, 0.25]], "relaxed_in": "r²SCAN", "starting_structure": "a calculated one from the Open Quantum Materials Database", "slab": {"atoms": 24, "thickness_A": 11.7, "surface_cell": {"a": 5.5, "b": 5.5, "gamma": 90.0}}}, "ground_state": {"method": "r²SCAN", "program": "dft", "energy_above_hull_meV_per_atom": 38, "magnetic_order": "ferromagnetic"}, "notes_on_the_results": {"notes": ["The remaining notes are on the crystal's structure and ground state.", "Another structure of this formula, one from Alexandria in space group I4/mmm, lies 35 meV per atom below the crystal."]}, "run_times": {"this_property": ["The learned potential PET-OMat, first guess at the structure, which DFT may not use (8 atoms): 11 s on 4 vCPUs (AMD EPYC).", "The learned potential PET-OMat, screening and relaxations of candidate slabs, 3 runs (at most 96 atoms): from 28 s (1 face) to 72 s (7 faces) on 16 vCPUs, summing to 2.2 min.", "r²SCAN relaxation in a fixed cell, 4 runs (spin-polarised, cell with vacuum, 4 steps): from 39 s (24 atoms, 49 k-points) to 2.6 min (32 atoms, 35 k-points) on 16 vCPUs (Intel Xeon), summing to 6.9 min.", "r²SCAN single point, 4 runs (spin-polarised, cell with vacuum): from 77 s (24 atoms, 100 k-points) to 3.6 min (32 atoms, 70 k-points) on 16 vCPUs (Intel Xeon), summing to 11 min.", "r²SCAN single point, 3 runs (8 atoms, spin-polarised): from 2.3 min (1,500 k-points) to 4.9 min (1,680 k-points) on 4 vCPUs (Intel Xeon), summing to 10 min.", "Together these used 5.9 vCPU-hours.", "These runs were for 4 cuts of its faces together."]}}